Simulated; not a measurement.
{"formula": "La6Rh2IrTe3", "space_group": "C2/m", "property": "orbital make-up of the electronic states", "method": {"name": "r²SCAN+rVV10, with Löwdin's projections of the states", "program": "our DFT code", "known_error": "In our tests on 61 crystals, our DFT code and VASP agreed within 0.05 eV on a centre and 1 point on a share nine times in ten, but another choice of orbitals often changes a share by 10 to 60% of itself, and typically moves a centre by 0.1 eV, or by 0.3 for an early metal's d and 0.7 for a metal's p."}, "notes": ["Our DFT code projects the states on free atoms' orbitals, made orthogonal by Löwdin's method, and our own script averages over energy, so counts and shares are approximate.", "A shell's centre is the mean energy of the middle 80% of its filled states, over all its element's atoms, and its marks are the means around their 10% and 90% points. Its count includes its share of the bonds, so a formally empty shell has one too.", "Energies are from the Fermi level, and states are counted down to −12 eV, or −17 for La 5d, Te 5s and Te 5p. A shell may have gaps between its marks, so its centre is a mean and needn't be a level. Weight in a distant band can pull a mark far out, and the centre too.", "Densities of states are of both spins, and are converged to about 5%, except beside narrow peaks and in dips. Those at the Fermi level are averaged over about 0.1 eV, so beside a steep edge they take in its tail.", "The rest of the states lies in shells that aren't named, such as most elements' outer s, or in no orbital, as between the atoms. Most metals' empty p shells aren't projected on, so their neighbours' counts and shares take in part of that weight.", "The d shell of La is wide enough to take in part of the neighbours' states, so its weight in the filled states and at the Fermi level can be too high.", "The f shell of La is empty in the free atom, so its count is mixed in from other states, and its weight in the filled states and at the Fermi level depends much on the projection.", "These states are calculated without spin–orbit coupling, which would split Ir 5d and Te 5p."], "values": {"filled_shells": {"La 5d": {"electrons_per_atom": 2.0, "centre_eV": -2.58, "lower_mark_eV": -5.1, "upper_mark_eV": -0.4}, "La 4f": {"electrons_per_atom": 0.2, "centre_eV": -2.12, "lower_mark_eV": -3.1, "upper_mark_eV": -0.8}, "Rh 4d": {"electrons_per_atom": 8.4, "centre_eV": -2.32, "lower_mark_eV": -3.1, "upper_mark_eV": -1.9}, "Ir 5d": {"electrons_per_atom": 8.1, "centre_eV": -2.56, "lower_mark_eV": -3.3, "upper_mark_eV": -2.0}, "Te 5s": {"electrons_per_atom": 1.6, "centre_eV": -11.39, "lower_mark_eV": -11.6, "upper_mark_eV": -10.9}, "Te 5p": {"electrons_per_atom": 4.4, "centre_eV": -3.08, "lower_mark_eV": -4.1, "upper_mark_eV": -1.7}}, "states_at_the_fermi_level_per_eV_per_atom": 0.64, "mean_states_per_eV_per_atom_in_ranges_from_the_fermi_level": {"−1.5 to 0 eV": 0.27, "−0.3 to 0 eV": 0.49, "0 to 0.3 eV": 0.73, "0 to 1.5 eV": 0.84}, "shares_at_the_fermi_level_percent": {"La 5d": 66, "Te 5p": 7, "La 4f": 6, "Rh 4d": 2, "Ir 5d": 1, "the rest": 18}, "states_at_the_fermi_level_per_eV_per_atom_of_its_element": {"La 5d": 0.84, "La 4f": 0.076, "Rh 4d": 0.094, "Ir 5d": 0.071, "Te 5s": 0.012, "Te 5p": 0.17}}, "structure": {"cell": {"a": 7.391, "b": 12.813, "c": 7.961, "beta": 108.04}, "sites": [["La", "4i", 0.2616, 0, 0.7897], ["La", "8j", 0.2358, 0.1658, 0.2096], ["Rh", "4g", 0, 0.3335, 0], ["Ir", "2a", 0, 0, 0], ["Te", "2d", 0, 0.5, 0.5], ["Te", "4h", 0, 0.1673, 0.5]], "relaxed_in": "r²SCAN+rVV10", "starting_structure": "a calculated one from the Alexandria database"}, "ground_state": {"method": "r²SCAN+rVV10", "program": "our DFT code", "energy_above_hull_meV_per_atom": 56, "magnetic_order": "none"}, "notes_on_the_results": {"notes": ["Within 1.5 eV of the Fermi level the density of states, per eV and atom and averaged over about 0.1 eV, is highest (1.56) at +1.25 eV. It stays above half of that from +0.63 to +1.43 eV. Within 1.5 eV of the Fermi level it is lowest (0.005) at −1.10 eV."]}, "run_times": {"this_property": ["Our DFT code, r²SCAN+rVV10 single point with density of states (12 atoms, 180 k-points, 1,089-point k-mesh for the density of states): 87 s on 16 vCPUs (AMD EPYC)."]}}